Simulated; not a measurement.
{"formula": "Mg10Si3O14(OH)4", "space_group": "Pnnm", "property": "the elastic constants, and the bulk, shear and Young's moduli", "method": {"name": "small strains, starting from the crystal as relaxed in PBE+D3", "program": "our DFT code", "run_in": "PBE+D3", "as_run": ["Our DFT code strained the relaxed crystal, in PBE+D3."], "in_general": "The cell is strained slightly along each independent direction, its atoms are relaxed, and the elastic constants are read from the stresses, in the ground state's own method and magnetic order. The moduli are Hill's means for a dense polycrystal at 0 K. They say how a perfect crystal gives at first, and nothing of when it yields or breaks. Our DFT code, VASP or ABINIT gives the forces and stresses, and our own scripts fit the constants to them. Outside our DFT code they also relax the atoms, and they correct VASP's stress for its cutoff."}, "notes": ["Our DFT code strained the relaxed crystal, in PBE+D3."], "values": {"bulk_modulus_in_GPa": 145, "shear_modulus_in_GPa": 93, "Young's_modulus_in_GPa": 231}, "structure": {"cell": {"a": 5.113, "b": 13.999, "c": 8.745}, "sites": [["Mg", "4e", 0, 0, 0.3415], ["Mg", "4f", 0, 0.5, 0.3218], ["Mg", "4g", 0.3329, 0.1742, 0], ["Mg", "8h", 0.1574, 0.8231, 0.1761], ["H", "8h", 0.0802, 0.1903, 0.3985], ["Si", "2a", 0, 0, 0], ["Si", "4g", 0.0145, 0.3764, 0], ["O", "4g", 0.0084, 0.2583, 0], ["O", "4g", 0.2953, 0.5865, 0], ["O", "4g", 0.3049, 0.9207, 0], ["O", "8h", 0.0195, 0.2468, 0.3416], ["O", "8h", 0.1454, 0.0736, 0.1457], ["O", "8h", 0.168, 0.4138, 0.1569]], "relaxed_in": "PBE+D3", "starting_structure": "a published one from the Crystallography Open Database, whose coordinates are uncertain"}, "notes_on_the_results": {"notes": ["Elastic constants in GPa (atoms relaxed under strains of about 1%, x along a and y in the plane of a and b): C₁₁ = 268, C₁₂ = 67.5, C₁₃ = 90.7, C₂₂ = 294, C₂₃ = 74.5, C₃₃ = 275, C₄₄ = 87.6, C₅₅ = 93.3, C₆₆ = 87.2.", "A polycrystal, by Hill's mean: bulk modulus 145 GPa, shear modulus 93.5 GPa, Young's modulus 231 GPa, Poisson's ratio 0.23."]}, "run_times": {"this_calculation": ["Our DFT code, PBE+D3 relaxation in a fixed cell for the elastic constants, 7 runs (70 atoms, 36 k-points): from 11 s (1 step) to 47 s (5 steps) on 16 vCPUs, summing to 3.8 min."]}}